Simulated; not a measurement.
{"material": "amorphous SiO₂/largely crystalline HfO₂ with an oxide layer of 75% Be and 25% Sc", "family": "dipole layers between amorphous silica and largely crystalline hafnia", "design": {"dopant": "Sc", "codopant": "Be", "share": 75}, "added_cations_1e14_per_cm2": {"Be": 5.44, "Sc": 1.81}, "method": "Learned potentials made this structure. NEP89 quenched the two films, and PET-MAD relaxed them, and then, with every mass set to 25 u, melted the middle of the stack at 5000 K, held it at 3200 K for 4.5 ps, cooled it to 1400 K in 9 ps and then to 100 K, and relaxed it. r²SCAN at 500 eV (PAW, Γ point, dipole correction) then relaxed it for up to 12 steps, towards 0.12 eV/Å. Atoms tagged 0 stayed where the potentials put them, and those tagged 2 moved as one body. The undoped stacks' and crystalline oxides' values were calculated beforehand in the DFT code, with the same PAW files. A threshold shift is the vacuum step of a blank, which is the same stack with a layer of HfO₂, less this stack's.", "check_against_measurements": "This method missed its check: for six elements, differences between mean shifts were 0.32 V off, where 0.25 was allowed and predicting no change gives 0.44. That supports a large change's direction, and not its size. The other quantities are unchecked. No measured shift was compared for Be. Measured with Sc alone, in other stacks: −0.05 V for a whole film of its oxide, with fixed charge taken out (Adachi et al., ECS Transactions 11(4), 157, 2007).", "limits": "There is no silicon channel, gate metal or fixed charge, and the layer was put at the interface by hand. The potentials have no explicit long-range electrostatics. PET-MAD's energies favour large dipoles more than r²SCAN's do, so it probably exaggerates differences between layers. The slab's free faces can set its gap. The melt's height is fixed by an assumed volume for each oxide, which the added thickness mostly repeats.", "note": "This is one small glass. Its step scatters from glass to glass by 0.6 to 1.2 V, depending on the layer, so only the mean of many is a prediction. A state's shares are as the DFT code divides it among the atoms, and another division would give other shares.", "zero_of_the_shifts": "The blank only adds HfO₂ to HfO₂, which should shift nothing, yet its vacuum step lies 0.26 ± 0.05 V from that of the stack with no layer, for an unknown cause. So the zero of these shifts is unsure by about that much, and those from the blank were mostly more negative than the measured ones.", "threshold_shift_of_all_cells_V": {"mean": 0.051, "standard_error": 0.065, "cells": 128, "mean_from_the_stack_with_no_layer": 0.316}, "r2SCAN": {"vacuum_step_hafnia_less_silica_eV": -0.816, "slab_gap_eV": 3.715, "highest_filled_state_shares": {"O": 0.94, "Si": 0.0, "Hf": 0.06, "Be": 0.0, "Sc": 0.0}, "lowest_empty_state_shares": {"O": 0.4, "Si": 0.0, "Hf": 0.6, "Be": 0.0, "Sc": 0.0}, "threshold_shift_V": -0.607, "largest_force_left_eV_per_angstrom": 0.112, "dopants": {"Be": {"effective_coordination_number": 3.22, "oxygen_bond_angstrom": 1.567, "share_of_its_oxygens_on_Si": 0.57, "share_of_its_oxygens_on_Hf": 0.43}, "Sc": {"effective_coordination_number": 5.0, "oxygen_bond_angstrom": 2.077, "share_of_its_oxygens_on_Si": 0.2, "share_of_its_oxygens_on_Hf": 0.7}}, "Si_O_Si_bridges": 43, "oxygens_on_one_Si": 10, "O_O_bonds": 0}, "structure_from_the_learned_potentials": {"cell_angstrom": [10.5, 10.5, 28.0], "elements": "O O Si O O O O O O Si Si O Si Si Si O O O Si O O O Si O O O Si Si O O Si O O O Si O Si O O Si O O O O O Si O Si O Si Si O O Si Si Si O O O O O Si O O O O Si Si O O O O Hf Hf O Hf O O Hf O Hf O O Hf Hf O Hf O Hf O O O O O O Hf O O O O O Hf O Hf O O Hf Hf O O Hf O O O O O O O O O Hf O O O O Hf O O Hf Hf Hf O O Hf O Hf Hf O O O O O Hf O Be O O Sc O Be O O Be Be O Be Be O O O Sc", "tags": "10000100011111010100010000011110100100011101110110011100100100010010101011121212111122212122221111112211112121212221212212112212111122222222112211111111111111111", "positions_angstrom": [[5.229, 4.517, 10.205], [2.27, 1.735, 8.43], [4.449, 5.534, 6.233], [8.019, 7.15, 5.24], [8.524, 3.012, 6.465], [10.36, 4.787, 10.634], [5.318, 6.712, 5.492], [0.569, 9.319, 8.68], [6.514, 10.289, 7.73], [3.067, 0.78, 9.52], [9.533, 7.792, 11.891], [5.923, 8.37, 9.757], [9.345, 2.85, 14.909], [1.262, 1.831, 11.608], [6.81, 8.898, 8.548], [1.587, 10.152, 16.517], [5.598, 1.404, 5.868], [8.322, 9.097, 9.15], [6.651, 0.181, 6.132], [6.735, 7.722, 7.438], [9.37, 0.597, 7.884], [2.061, 0.747, 10.754], [8.494, 4.187, 7.577], [1.124, 5.967, 8.356], [9.398, 8.479, 6.931], [2.342, 7.92, 7.209], [1.857, 1.486, 6.843], [9.614, 3.416, 10.22], [4.544, 0.933, 10.183], [10.264, 9.08, 12.471], [7.266, 2.868, 12.22], [7.057, 4.287, 8.278], [3.889, 4.954, 12.484], [2.818, 5.676, 6.139], [5.484, 4.293, 8.622], [2.055, 3.237, 11.795], [4.62, 2.615, 6.365], [8.17, 0.663, 5.696], [8.886, 5.684, 7.161], [6.383, 8.157, 11.307], [2.106, 9.547, 13.994], [6.408, 4.244, 12.533], [1.88, 10.378, 6.611], [5.709, 6.727, 11.761], [8.692, 0.262, 17.164], [0.735, 6.028, 9.979], [4.791, 5.529, 7.828], [2.31, 4.809, 12.115], [5.811, 9.542, 11.937], [1.972, 9.331, 7.844], [1.638, 6.504, 6.889], [8.186, 3.325, 10.966], [9.849, 1.223, 14.971], [5.311, 5.155, 11.705], [9.27, 1.555, 6.561], [6.573, 7.714, 5.818], [10.374, 7.29, 10.519], [0.367, 1.914, 6.284], [4.869, 4.063, 5.633], [7.963, 8.063, 11.532], [4.868, 2.918, 7.967], [9.285, 6.987, 6.279], [3.149, 9.836, 8.836], [6.361, 1.611, 11.78], [9.59, 3.572, 8.605], [6.321, 9.27, 5.346], [5.156, 0.518, 11.647], [9.541, 9.507, 8.187], [10.4, 2.14, 10.8], [3.066, 2.214, 6.046], [2.114, 5.805, 10.833], [0.346, 6.641, 5.888], [1.482, 5.124, 15.549], [8.352, 2.119, 18.149], [6.507, 6.324, 19.089], [3.124, 0.84, 21.222], [8.343, 2.825, 16.203], [8.374, 9.932, 20.744], [4.781, 7.55, 18.636], [6.623, 7.527, 22.757], [1.536, 10.417, 18.509], [8.061, 2.286, 13.56], [3.141, 1.537, 14.803], [4.718, 3.164, 15.366], [10.124, 6.088, 21.234], [3.12, 4.714, 22.707], [8.377, 3.423, 22.33], [3.201, 4.459, 15.38], [4.875, 8.675, 22.328], [6.713, 1.167, 19.114], [1.375, 7.204, 20.941], [4.872, 1.959, 20.937], [4.874, 7.206, 20.939], [3.122, 9.964, 22.69], [9.97, 0.69, 19.176], [8.716, 9.482, 18.671], [6.095, 4.566, 15.309], [1.27, 1.899, 17.646], [7.481, 10.386, 14.955], [1.626, 7.104, 16.189], [10.122, 7.526, 22.756], [3.124, 6.087, 21.234], [0.007, 8.673, 18.399], [1.363, 3.483, 18.83], [4.898, 2.294, 17.048], [6.978, 8.771, 17.842], [6.623, 6.09, 21.231], [5.12, 2.73, 18.896], [10.128, 2.274, 22.75], [9.642, 3.542, 18.678], [8.374, 8.678, 22.329], [3.155, 0.78, 19.206], [8.379, 4.682, 20.751], [1.378, 1.958, 20.932], [1.369, 9.93, 20.743], [6.945, 3.655, 18.506], [6.626, 9.97, 22.7], [10.076, 6.191, 19.144], [4.879, 9.931, 20.744], [10.129, 4.716, 22.708], [1.364, 7.052, 18.252], [3.124, 2.27, 22.757], [5.675, 1.7, 14.392], [3.226, 6.355, 19.09], [4.869, 4.68, 20.751], [4.873, 3.423, 22.332], [1.25, 5.221, 13.332], [6.624, 4.717, 22.702], [6.298, 8.882, 15.894], [7.641, 5.634, 14.951], [8.311, 5.239, 18.562], [4.736, 7.688, 16.713], [8.372, 7.207, 20.94], [10.126, 0.839, 21.224], [6.624, 2.276, 22.753], [1.374, 8.674, 22.328], [6.624, 0.841, 21.225], [3.126, 7.524, 22.76], [10.123, 9.968, 22.699], [8.375, 1.958, 20.937], [3.292, 3.484, 18.996], [1.315, 5.002, 17.562], [1.377, 3.422, 22.33], [1.374, 4.678, 20.749], [4.509, 0.649, 14.413], [4.027, 0.578, 12.782], [4.644, 9.805, 15.23], [1.325, 1.457, 15.687], [8.491, 5.799, 16.683], [8.773, 0.34, 15.643], [1.145, 1.018, 13.006], [6.962, 7.45, 14.769], [0.847, 9.834, 13.148], [10.135, 5.296, 13.212], [0.421, 3.36, 15.355], [2.636, 0.51, 13.532], [7.081, 1.203, 14.284], [9.427, 6.577, 12.973], [2.755, 8.652, 18.281], [9.173, 4.387, 14.091], [2.862, 8.828, 15.797]]}, "structure_after_r2SCAN": {"cell_angstrom": [10.5, 10.5, 28.0], "elements": "O O Si O O O O O O Si Si O Si Si Si O O O Si O O O Si O O O Si Si O O Si O O O Si O Si O O Si O O O O O Si O Si O Si Si O O Si Si Si O O O O O Si O O O O Si Si O O O O Hf Hf O Hf O O Hf O Hf O O Hf Hf O Hf O Hf O O O O O O Hf O O O O O Hf O Hf O O Hf Hf O O Hf O O O O O O O O O Hf O O O O Hf O O Hf Hf Hf O O Hf O Hf Hf O O O O O Hf O Be O O Sc O Be O O Be Be O Be Be O O O Sc", "tags": "10000100011111010100010000011110100100011101110110011100100100010010101011121212111122212122221111112211112121212221212212112212111122222222112211111111111111111", "positions_angstrom": [[5.211, 4.57, 10.187], [2.27, 1.735, 8.43], [4.449, 5.534, 6.233], [8.019, 7.15, 5.24], [8.524, 3.012, 6.465], [10.359, 4.88, 10.624], [5.318, 6.712, 5.492], [0.569, 9.319, 8.68], [6.514, 10.289, 7.73], [3.082, 0.787, 9.519], [9.592, 7.962, 11.918], [5.948, 8.392, 9.778], [9.464, 3.218, 14.933], [1.308, 1.949, 11.609], [6.81, 8.898, 8.548], [1.702, 10.642, 16.435], [5.598, 1.404, 5.868], [8.325, 9.092, 9.142], [6.651, 0.181, 6.132], [6.735, 7.722, 7.438], [9.37, 0.597, 7.884], [2.086, 0.84, 10.76], [8.494, 4.187, 7.577], [1.124, 5.967, 8.356], [9.398, 8.479, 6.931], [2.342, 7.92, 7.209], [1.857, 1.486, 6.843], [9.626, 3.494, 10.222], [4.567, 0.942, 10.15], [10.38, 9.227, 12.466], [7.294, 2.93, 12.16], [7.057, 4.287, 8.278], [3.92, 5.088, 12.472], [2.818, 5.676, 6.139], [5.484, 4.293, 8.622], [2.091, 3.364, 11.777], [4.62, 2.615, 6.365], [8.17, 0.663, 5.696], [8.886, 5.684, 7.161], [6.43, 8.235, 11.332], [2.255, 9.734, 13.964], [6.367, 4.248, 12.48], [1.88, 10.378, 6.611], [5.826, 6.767, 11.768], [8.864, 0.707, 17.139], [0.75, 6.106, 9.978], [4.791, 5.529, 7.828], [2.348, 4.938, 12.089], [5.79, 9.592, 11.943], [1.972, 9.331, 7.844], [1.638, 6.504, 6.889], [8.176, 3.444, 10.897], [10.007, 1.642, 14.963], [5.341, 5.22, 11.677], [9.27, 1.555, 6.561], [6.573, 7.714, 5.818], [10.404, 7.367, 10.564], [0.367, 1.914, 6.284], [4.869, 4.063, 5.633], [8.018, 8.222, 11.558], [4.868, 2.918, 7.967], [9.285, 6.987, 6.279], [3.149, 9.836, 8.836], [6.457, 1.634, 11.677], [9.59, 3.572, 8.605], [6.321, 9.27, 5.346], [5.209, 0.595, 11.624], [9.541, 9.507, 8.187], [10.426, 2.245, 10.833], [3.066, 2.214, 6.046], [2.153, 5.89, 10.778], [0.346, 6.641, 5.888], [1.598, 5.553, 15.541], [8.5, 2.558, 18.124], [6.677, 6.8, 19.022], [3.286, 1.362, 21.158], [8.402, 3.197, 16.163], [8.535, 10.453, 20.679], [4.99, 7.969, 18.581], [6.784, 8.048, 22.692], [1.706, 10.901, 18.435], [8.145, 2.45, 13.461], [3.248, 1.865, 14.718], [4.909, 3.628, 15.193], [10.285, 6.609, 21.169], [3.281, 5.235, 22.642], [8.539, 3.944, 22.265], [3.265, 4.77, 15.334], [5.037, 9.196, 22.263], [6.856, 1.621, 19.047], [1.537, 7.725, 20.876], [5.034, 2.48, 20.872], [5.036, 7.727, 20.874], [3.283, 10.486, 22.626], [10.118, 1.192, 19.119], [8.882, 9.937, 18.636], [6.271, 5.038, 15.113], [1.45, 2.375, 17.625], [7.645, 10.735, 14.972], [1.761, 7.532, 16.146], [10.284, 8.047, 22.692], [3.286, 6.608, 21.169], [0.184, 9.162, 18.366], [1.534, 3.946, 18.819], [5.059, 2.847, 16.911], [7.161, 9.206, 17.776], [6.785, 6.612, 21.166], [5.255, 3.17, 18.79], [10.289, 2.795, 22.685], [9.787, 4.015, 18.598], [8.536, 9.199, 22.264], [3.338, 1.282, 19.13], [8.54, 5.204, 20.686], [1.54, 2.479, 20.867], [1.531, 10.451, 20.678], [7.092, 4.117, 18.467], [6.788, 10.491, 22.635], [10.213, 6.686, 19.069], [5.041, 10.452, 20.68], [10.29, 5.237, 22.643], [1.518, 7.522, 18.203], [3.286, 2.792, 22.692], [5.79, 2.042, 14.326], [3.378, 6.856, 19.04], [5.031, 5.201, 20.686], [5.035, 3.944, 22.267], [1.304, 5.427, 13.273], [6.786, 5.238, 22.637], [6.443, 9.254, 15.844], [7.866, 6.073, 14.811], [8.484, 5.679, 18.474], [4.899, 8.057, 16.666], [8.534, 7.728, 20.875], [10.287, 1.36, 21.159], [6.785, 2.798, 22.688], [1.536, 9.195, 22.263], [6.785, 1.362, 21.16], [3.288, 8.045, 22.695], [10.285, 10.489, 22.634], [8.537, 2.479, 20.872], [3.46, 3.977, 18.949], [1.486, 5.463, 17.547], [1.538, 3.944, 22.265], [1.536, 5.2, 20.684], [4.614, 1.026, 14.393], [4.119, 0.8, 12.77], [4.79, 10.207, 15.238], [1.492, 1.961, 15.663], [8.701, 6.183, 16.56], [8.93, 0.742, 15.628], [1.223, 1.172, 13.018], [7.131, 7.865, 14.679], [0.976, 9.993, 13.15], [10.213, 5.477, 13.156], [0.476, 3.836, 15.434], [2.738, 0.72, 13.542], [7.188, 1.499, 14.264], [9.454, 6.782, 13.059], [2.899, 9.136, 18.149], [9.229, 4.578, 13.958], [3.008, 9.248, 15.811]]}, "run_times": ["melt and quench of 2 cells with the learned potential PET-MAD, 64 runs (161 atoms): 1,920 to 4,810 s each on 4 vCPUs (AMD EPYC, Intel Xeon).", "r²SCAN relaxation, 128 runs (161 atoms): 111 to 1,269 s each on 16 vCPUs (AMD EPYC, Intel Xeon).", "HSE06 single point, 4 runs (161 atoms): 605 to 812 s each on 16 vCPUs (AMD EPYC, Intel Xeon)."]}